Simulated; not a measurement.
{"formula": "Ce2ReC2", "space_group": "Pnma", "property": "magnetic moments under pressure", "method": {"name": "r²SCAN, from cells of slightly less and more volume with the shape and atoms relaxed, at 0 K", "program": "dft", "known_error": "In our tests of r²SCAN on three strongly magnetic metals, the net moment's fall with pressure was within 12% of the measured one in two of them, but three times too small in YFe₂, and in 29 crystals whose d ln m/d ln V was 1 or more, another meta-GGA found no magnetic order in half, and typically differed by a factor of two in the rest."}, "notes": ["The values leave out spin–orbit coupling.", "The remaining notes are on the crystal's structure and ground state.", "r²SCAN leaves the 4f electron of trivalent Ce at the Fermi level, which can make an insulator a metal. A partly filled 4f shell has several states in r²SCAN, and a calculation can end in one that is up to 0.1 eV per atom above the lowest.", "r²SCAN can give a metal moments that are too large, or that the real one lacks, and can choose the wrong order."], "caution": "The crystal's structure or ground state is in some doubt; see the notes after the results.", "structure": {"cell": {"a": 6.555, "b": 5.301, "c": 10.002}, "sites": [["Ce", "4c", 0.0203, 0.25, 0.2247], ["Ce", "4c", 0.1973, 0.25, 0.5455], ["Re", "4c", 0.232, 0.25, 0.861], ["C", "4c", 0.3223, 0.25, 0.0473], ["C", "4c", 0.4704, 0.25, 0.7433]], "relaxed_in": "r²SCAN", "starting_structure": "a calculated one from the Materials Project"}, "values": {"log_moment_slope_with_log_volume": 4.15, "hydrostatic_bulk_modulus_GPa": 110}, "ground_state": {"method": "r²SCAN", "program": "dft", "energy_above_hull_meV_per_atom": 0, "magnetic_order": "antiferromagnetic", "kind_of_order_is_decided_in_this_method": false}, "notes_on_the_results": {"notes": ["With 2% less and more volume (steps of 0.02 in ln V), and the shape and atoms relaxed, in the same magnetic order, the pressure changes by +2.31 and −2.08 GPa, which is a bulk modulus of 110 GPa. Each 1% of volume changes a by 0.30%, b by 0.34% and c by 0.36%.", "The integral of the spin density's size, which is 0.33 μB per atom, changes by −8.48% when squeezed and by +8.12% when stretched, so d ln m/d ln V is 4.15.", "The remaining notes are on the crystal's structure and ground state.", "The magnetic order is undecided, since the lowest states are too close to rank with confidence."]}, "run_times": {"this_property": ["r²SCAN relaxation in a fixed cell, 6 runs (20 atoms, 280 k-points, spin-polarised): from 11 min to 20 min (both of those: 5 steps) on 16 vCPUs, summing to 98 min."]}}